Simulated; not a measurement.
{"material": "amorphous Si₀.₉Hf₀.₁O₂ on 4H-SiC", "family": "amorphous insulators on GaN and silicon carbide", "design": {"channel": "4H-SiC", "host": "Si", "guest": "Hf", "share": 0.1, "nitrogen": 0}, "what": "one cell of amorphous Si₀.₉Hf₀.₁O₂", "formula": "Hf4O76Si34", "method": "Quenched from the melt with the learned potential PET-MAD, which also gave the vibrations, and relaxed with its cell in r²SCAN (our DFT code). The gap with vibrations is from one snapshot, so its difference from the gap at rest is noisy. A gap is at Γ. It passes over one filled level for every 20 anions, and up to as many empty ones that are spread over fewer than ten atoms. The optical permittivity is from r²SCAN in VASP.", "check_against_measurements": {"summary": "Barriers for holes were compared with 18 photoemission values from three groups, mostly of simple oxides on GaN. A change of insulator within one group's values was 0.63 eV off, against 1.03 eV for predicting no change, but among the metal oxides alone it was hardly better than predicting no change. Barriers for electrons failed the same check (1.6 eV off, no better than no change), and oxynitrides, the interface's own dipole and the other properties are unchecked.", "properties": {"barrier for holes": {"bar": "missed, with an error in a change of 0.63 eV, where 0.5 was allowed and predicting no change gives 1.03", "least_change_taken_as_resolved": "0.65 eV"}}, "failed": {"barrier for electrons": "an error in a change of 1.63 eV, against a bar of 0.50 and 1.60 for predicting no change"}}, "known_limit": "Against 12 measured cases on GaN and SiC, ten of this method's conduction edges were within about 0.8 eV, as often high as low. MgO's was about 3 eV too low, and that of an oxide of Al and Ti 1.5 eV too high. So a change in the barrier for electrons between insulators was no better than predicting none.", "caveats": ["By our own rule, a cell is partly crystallised if its cations' strongest Bragg peak is over half a perfect crystal's. Glassy ones have 0.15 to 0.4 of it, and some lie between.", "The hybrid's gaps of these glasses can miss those of real films by about 2 eV either way. Silica's is 9.9 eV against a measured 8.9 (Afanas'ev and Stesmans, 2000), and MgO's barriers on GaN are 2.3 eV for holes and 0.1 for electrons, against a measured 1.2 and 2.8 (Supardan and colleagues, 2019)."], "quench_ps": 13.8, "partly_crystallised": false, "density_g_cm3": 2.73, "optical_permittivity_zz": 2.255, "gap_ev": {"r2scan": 5.894, "hse06": 7.043, "dielectric_dependent_pbe0": 9.823, "dielectric_dependent_pbe0_with_vibrations": 8.856}, "cations": {"Hf": {"anions_around": 5.0, "median_bond_angstrom": 1.981}, "Si": {"anions_around": 3.971, "median_bond_angstrom": 1.62}}, "largest_force_left_ev_angstrom": 0.055, "structure_from_learned_potential": {"lattice_angstrom": [[12.041, 0.0, 0.0], [0.0, 12.041, 0.0], [0.0, 0.0, 12.041]], "sites_fractional": [["Si", 0.9343, 0.3555, 0.5083], ["O", 0.4806, 0.4399, 0.0685], ["O", 0.2533, 0.2541, 0.1491], ["O", 0.2921, 0.3488, 0.3535], ["O", 0.3474, 0.2487, 0.5407], ["O", 0.9184, 0.8636, 0.4956], ["Si", 0.9285, 0.3766, 0.262], ["Hf", 0.3519, 0.5157, 0.9836], ["O", 0.4258, 0.4417, 0.4983], ["Si", 0.6851, 0.0301, 0.4302], ["O", 0.15, 0.5704, 0.695], ["O", 0.9747, 0.1553, 0.8943], ["Si", 0.1016, 0.1094, 0.9108], ["O", 0.3412, 0.845, 0.0969], ["O", 0.1371, 0.0959, 0.0382], ["O", 0.71, 0.4991, 0.788], ["O", 0.5381, 0.5252, 0.6613], ["Si", 0.3652, 0.8067, 0.9725], ["O", 0.8142, 0.3097, 0.5451], ["O", 0.2856, 0.7251, 0.4318], ["Si", 0.5342, 0.4284, 0.5712], ["Si", 0.8568, 0.2014, 0.849], ["O", 0.5016, 0.8982, 0.7465], ["O", 0.826, 0.7077, 0.7758], ["Si", 0.5855, 0.5508, 0.7837], ["Si", 0.0935, 0.688, 0.7259], ["O", 0.0498, 0.3925, 0.2156], ["O", 0.97, 0.077, 0.3843], ["O", 0.1759, 0.79, 0.75], ["O", 0.2617, 0.5084, 0.1085], ["O", 0.3366, 0.9348, 0.5037], ["O", 0.621, 0.1384, 0.4701], ["O", 0.2638, 0.4092, 0.8986], ["O", 0.9961, 0.4432, 0.5914], ["Si", 0.2207, 0.9746, 0.557], ["Si", 0.4186, 0.2311, 0.6515], ["O", 0.6384, 0.457, 0.485], ["O", 0.9133, 0.421, 0.39], ["O", 0.5625, 0.2663, 0.9498], ["Si", 0.1856, 0.6946, 0.3411], ["Si", 0.2372, 0.3123, 0.8123], ["O", 0.5152, 0.4756, 0.8724], ["Si", 0.2931, 0.8881, 0.2137], ["O", 0.7547, 0.151, 0.9242], ["O", 0.5452, 0.0677, 0.8784], ["O", 0.6689, 0.682, 0.4505], ["Si", 0.6223, 0.1452, 0.9566], ["Hf", 0.2106, 0.4103, 0.2248], ["O", 0.1725, 0.0874, 0.4982], ["O", 0.0934, 0.1537, 0.2395], ["Hf", 0.7506, 0.0118, 0.1501], ["Si", 0.8012, 0.736, 0.0964], ["Si", 0.0334, 0.7912, 0.5093], ["Si", 0.666, 0.5596, 0.4103], ["O", 0.1928, 0.5687, 0.3045], ["Si", 0.7807, 0.5637, 0.1866], ["O", 0.6888, 0.8561, 0.8388], ["O", 0.3583, 0.2956, 0.7506], ["Si", 0.0421, 0.1209, 0.4905], ["Si", 0.6142, 0.7931, 0.5141], ["Si", 0.2063, 0.9129, 0.7967], ["O", 0.5459, 0.3007, 0.6252], ["Si", 0.374, 0.8259, 0.4342], ["O", 0.906, 0.0548, 0.1667], ["O", 0.7909, 0.0434, 0.521], ["O", 0.893, 0.2465, 0.2608], ["O", 0.2409, 0.9864, 0.6891], ["O", 0.6973, 0.4254, 0.9898], ["O", 0.6284, 0.0925, 0.0786], ["O", 0.4993, 0.8242, 0.9535], ["O", 0.6407, 0.9052, 0.4498], ["O", 0.8802, 0.7476, 0.9883], ["O", 0.716, 0.6265, 0.0838], ["O", 0.8523, 0.337, 0.8627], ["O", 0.859, 0.6742, 0.2068], ["O", 0.8737, 0.5434, 0.9199], ["Si", 0.7638, 0.8183, 0.7332], ["O", 0.2593, 0.0192, 0.2006], ["O", 0.5651, 0.6812, 0.8036], ["Si", 0.1235, 0.451, 0.6377], ["O", 0.3411, 0.6771, 0.948], ["O", 0.7186, 0.0333, 0.3032], ["O", 0.0142, 0.719, 0.6216], ["O", 0.8485, 0.9142, 0.6952], ["O", 0.0245, 0.254, 0.4956], ["O", 0.1085, 0.9859, 0.8544], ["O", 0.8309, 0.1763, 0.7222], ["O", 0.1307, 0.8793, 0.5319], ["O", 0.6452, 0.0631, 0.6892], ["O", 0.6876, 0.5382, 0.2854], ["O", 0.6792, 0.7878, 0.6307], ["O", 0.1415, 0.3535, 0.7273], ["Si", 0.901, 0.6687, 0.8811], ["Si", 0.5602, 0.8137, 0.8366], ["O", 0.0652, 0.716, 0.4048], ["O", 0.303, 0.8913, 0.8872], ["O", 0.4397, 0.1049, 0.6841], ["O", 0.4834, 0.7745, 0.4997], ["Si", 0.9653, 0.1312, 0.2594], ["O", 0.7447, 0.8522, 0.1216], ["Si", 0.196, 0.1341, 0.1544], ["Si", 0.5326, 0.031, 0.7495], ["Si", 0.7857, 0.4481, 0.89], ["Hf", 0.7149, 0.1883, 0.6041], ["O", 0.1918, 0.1944, 0.8565], ["O", 0.3924, 0.8709, 0.3076], ["O", 0.8443, 0.4482, 0.1818], ["O", 0.9879, 0.0539, 0.596], ["Si", 0.8891, 0.9663, 0.5782], ["O", 0.213, 0.431, 0.5404], ["O", 0.1959, 0.7998, 0.2512], ["Si", 0.566, 0.3968, 0.9783], ["Si", 0.3129, 0.366, 0.4801], ["O", 0.0269, 0.6736, 0.8416]]}, "structure_after_r2scan": {"lattice_angstrom": [[12.249, 0.227, -0.368], [0.227, 11.649, 0.19], [-0.368, 0.19, 12.317]], "sites_fractional": [["Si", 0.9189, 0.3649, 0.5123], ["O", 0.4942, 0.4078, 0.0501], ["O", 0.2365, 0.2583, 0.1535], ["O", 0.2826, 0.3562, 0.3589], ["O", 0.3336, 0.2591, 0.5486], ["O", 0.9166, 0.8653, 0.4967], ["Si", 0.9288, 0.3772, 0.2684], ["Hf", 0.3578, 0.498, 0.9913], ["O", 0.3908, 0.466, 0.5143], ["Si", 0.6755, 0.036, 0.4293], ["O", 0.1498, 0.5608, 0.6994], ["O", 0.987, 0.1545, 0.8703], ["Si", 0.1107, 0.1077, 0.9051], ["O", 0.3603, 0.8317, 0.1064], ["O", 0.1294, 0.1009, 0.035], ["O", 0.7095, 0.5032, 0.786], ["O", 0.5421, 0.5404, 0.651], ["Si", 0.3855, 0.7982, 0.9839], ["O", 0.7955, 0.3343, 0.5387], ["O", 0.2825, 0.7251, 0.4322], ["Si", 0.5122, 0.4468, 0.5641], ["Si", 0.863, 0.1944, 0.8325], ["O", 0.5033, 0.9024, 0.746], ["O", 0.8314, 0.7027, 0.7778], ["Si", 0.5843, 0.5539, 0.7765], ["Si", 0.0949, 0.6819, 0.7317], ["O", 0.0434, 0.4007, 0.2216], ["O", 0.9854, 0.0703, 0.3968], ["O", 0.1807, 0.7778, 0.7632], ["O", 0.2825, 0.5014, 0.118], ["O", 0.3296, 0.9367, 0.5035], ["O", 0.6179, 0.155, 0.4579], ["O", 0.2569, 0.4088, 0.9001], ["O", 0.9814, 0.4505, 0.5969], ["Si", 0.2233, 0.972, 0.568], ["Si", 0.4125, 0.2455, 0.6563], ["O", 0.5939, 0.469, 0.4625], ["O", 0.9126, 0.4255, 0.3902], ["O", 0.5902, 0.2633, 0.9084], ["Si", 0.1819, 0.7037, 0.3397], ["Si", 0.2389, 0.3118, 0.8124], ["O", 0.5177, 0.4745, 0.859], ["Si", 0.3023, 0.8836, 0.2107], ["O", 0.7748, 0.1278, 0.9039], ["O", 0.5667, 0.0548, 0.8759], ["O", 0.6649, 0.6893, 0.4489], ["Si", 0.6491, 0.1385, 0.9392], ["Hf", 0.2032, 0.4168, 0.2255], ["O", 0.1681, 0.0964, 0.5268], ["O", 0.0978, 0.1307, 0.2399], ["Hf", 0.7544, 0.0101, 0.1626], ["Si", 0.8101, 0.7339, 0.0882], ["Si", 0.0358, 0.7949, 0.5109], ["Si", 0.651, 0.5682, 0.4016], ["O", 0.1844, 0.5772, 0.2973], ["Si", 0.7766, 0.5657, 0.1883], ["O", 0.6921, 0.8521, 0.8375], ["O", 0.3568, 0.3087, 0.7539], ["Si", 0.0371, 0.1195, 0.5097], ["Si", 0.6074, 0.7934, 0.5197], ["Si", 0.2171, 0.9023, 0.8039], ["O", 0.5317, 0.3139, 0.6207], ["Si", 0.3696, 0.8254, 0.4385], ["O", 0.9066, 0.0407, 0.1901], ["O", 0.7859, 0.0499, 0.5166], ["O", 0.9052, 0.2416, 0.2706], ["O", 0.255, 0.9703, 0.6968], ["O", 0.7032, 0.4253, 0.9836], ["O", 0.6574, 0.1103, 0.0679], ["O", 0.5129, 0.8241, 0.9578], ["O", 0.6234, 0.9171, 0.4663], ["O", 0.8899, 0.7394, 0.9882], ["O", 0.7187, 0.6303, 0.0779], ["O", 0.8487, 0.33, 0.8573], ["O", 0.8631, 0.6699, 0.2037], ["O", 0.8804, 0.5331, 0.9219], ["Si", 0.7599, 0.8142, 0.734], ["O", 0.2716, 0.0187, 0.186], ["O", 0.5616, 0.6847, 0.8042], ["Si", 0.1112, 0.448, 0.6357], ["O", 0.3667, 0.665, 0.9622], ["O", 0.7044, 0.021, 0.3067], ["O", 0.0202, 0.7199, 0.6223], ["O", 0.8376, 0.9114, 0.6898], ["O", 0.0031, 0.2533, 0.5131], ["O", 0.1221, 0.9804, 0.8547], ["O", 0.8297, 0.1809, 0.7067], ["O", 0.1321, 0.8803, 0.5397], ["O", 0.6375, 0.0767, 0.6803], ["O", 0.6868, 0.554, 0.2841], ["O", 0.6744, 0.7784, 0.6352], ["O", 0.1407, 0.3422, 0.7209], ["Si", 0.9091, 0.6611, 0.8833], ["Si", 0.5642, 0.8168, 0.8408], ["O", 0.0678, 0.7298, 0.4033], ["O", 0.3136, 0.8817, 0.8971], ["O", 0.4356, 0.1149, 0.6932], ["O", 0.4796, 0.7692, 0.5059], ["Si", 0.9754, 0.1202, 0.2718], ["O", 0.7551, 0.8567, 0.1067], ["Si", 0.1904, 0.1319, 0.1513], ["Si", 0.5376, 0.0364, 0.7474], ["Si", 0.7874, 0.4457, 0.888], ["Hf", 0.7065, 0.201, 0.5946], ["O", 0.2059, 0.1878, 0.8603], ["O", 0.3932, 0.8679, 0.3152], ["O", 0.832, 0.4406, 0.1879], ["O", 0.9827, 0.0461, 0.6063], ["Si", 0.8826, 0.9646, 0.5795], ["O", 0.1818, 0.4331, 0.53], ["O", 0.1994, 0.8069, 0.2461], ["Si", 0.5779, 0.3889, 0.9581], ["Si", 0.2916, 0.3783, 0.484], ["O", 0.0303, 0.6637, 0.8418]]}, "run_times": ["r²SCAN and HSE06 on the channel's crystal in our DFT code (8 atoms): 8 s on 16 vCPUs (Intel Xeon).", "melt, quench and vibrations of the glass with PET-MAD, 6 runs (114 atoms): 2,569 to 2,647 s each on 4 vCPUs (AMD EPYC).", "r²SCAN relaxation of the glass in our DFT code, 6 runs (114 atoms): 123 to 323 s each on 16 vCPUs (AMD EPYC, Intel Xeon).", "levels of the glass in our DFT code, once with HSE06 and twice with dielectric-dependent PBE0, 6 runs (114 atoms): 223 to 369 s each on 16 vCPUs (AMD EPYC, Intel Xeon).", "melt and quench of the insulator on the channel with PET-MAD, 10 runs (288 atoms): 881 to 2,048 s each on 16 vCPUs (AMD EPYC, Intel Xeon).", "r²SCAN relaxation of the stack in our DFT code, 10 runs (384 atoms): 214 to 573 s each on 16 vCPUs (AMD EPYC, Intel Xeon)."]}